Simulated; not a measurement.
{"fragment": "SiH3", "formula": "SiH3", "covered_by": "O*, 12 in the cell, or 10.7 a nm²", "face": "Mo(110)", "about": "Part of a network of reactions for the thermal atomic layer deposition of Mo on itself. The slab was cut from the crystal at rev-vdW-DF2's lattice (a = 3.149 Å), and is 6.7 Å thick, with its lowest 50% of atoms held. In rev-vdW-DF2's tests of this slab with Cl, CO and an adatom, a finer k-mesh than the energies' moved an energy of adsorption by up to 0.03 eV (1.5%), a wider cell (where the site was the same) by 0.02 eV (0.8%), and more held layers by 0.02 eV (0.9%), where the percentages are of those energies' mean size. ", "method": "Plane-wave PAW DFT in our DFT code. rev-vdW-DF2 made the structures and vibrations, from starts that learned potentials proposed, and r²SCAN+rVV10, optB88-vdW and RPBE are single points on those structures. optB88-vdW is close kin to rev-vdW-DF2, so their agreement shows little. RPBE has no dispersion, so it binds large fragments too weakly, to the slab and to each other. A star marks what is adsorbed. Energies are electronic, with no zero-point energy unless they say so. PET-MAD ran with D3 dispersion. The slab is Mo64, with its lowest 32 atoms held, in a cell of 1.12 nm² by 22.5 Å, with a dipole correction. Its k-mesh is 2×2 shifted for structures and 3×3 for energies, which are extrapolated from a Gaussian smearing of 0.2 eV. Each energy had a search for lower electronic states. rev-vdW-DF2's also tested for a magnet, and the other methods have spin only where it found one. In a bond or a structure the slab's atoms are marked (s) and the layer's (l), and z is from the slab's highest atom under the layer alone. Atoms count as bonded within 1.22 times the sum of their covalent radii plus 0.1 Å, and hollows of different stacking aren't told apart. Wavenumbers are with the slab held still, so by the reduced mass the stretch of a bond to one of its atoms is too low, by up to about half where that atom is much the lighter. The layer is held still too, so the stretch of a heavy atom's bond to one of its light atoms can be several times too low. The layer's copies are spectators, and whatever the equation names is added to them. Every structure has that same count, which stay whole on the slab but are arranged anew, and its energy is taken against the layer alone, as its own search arranged it, which needn't be the lowest way. What is added can squeeze the spectators into the rest of a small cell, which can cost more than on a wide face at this coverage. Only a metal atom that is added, bare or in a complex, may bond to spectators, and not if one of its ligands is their like. Any other bond to one counts as another species, and so as another step. Whether such a layer would form, or last at a process's temperature, isn't tested here.", "the_layer_alone_in_rev-vdW-DF2": {"copies_by_their_bonds": {"O to 3 Mo": 11, "O to 4 Mo": 1}}, "known_errors": ["Against 9 binding energies of H, O and small molecules on Ru, Rh and Ir, derived from measurements, the mean absolute error was 0.33 eV (29% of the mean size) in rev-vdW-DF2, 0.49 (43%) in r²SCAN+rVV10, 0.33 (29%) in optB88-vdW and 0.29 (25%) in RPBE. In rev-vdW-DF2, all of them were too strong. RPBE's error is mostly that of NH₃ and two alkanes, which it binds too weakly or not at all. In rev-vdW-DF2, 7 differences between them of over 0.2 eV (0.61 on average) were 25% off, and 100% had the right sign. So rev-vdW-DF2 missed our pass mark (0.2 eV and 25%, with differences under 50% off and 85% right in sign). Trends between faces are barely tested. No measured case had a halogen, a precursor or a large ligand, or was on Mo or a compound.", "That check is of clean faces. Among spectators only two values were checked, water's binding among O on Ru and CO's barrier to burning among O on Rh (with 0.44 of a layer, against the measured 0.5), and the mean absolute error was 0.18 eV (20% of the mean size) in rev-vdW-DF2, 0.33 (37%) in r²SCAN+rVV10, 0.18 (21%) in optB88-vdW and 0.27 (30%) in RPBE. These are too few for a pass.", "A lower arrangement may exist. A fragment that is no step's reactant has seldom had such a start.", "Of 161 random states and tops on covered faces, a search twice as long from another seed found one lower by over 0.1 eV for 29 (18%), by 1.12 eV at most, and only a higher one for 25. It found one for 1 of the 2 that had none.", "In 14 random cases with no spin in the narrower cells, VASP's r²SCAN+rVV10 gave the saddles' heights over their two ends within 0.008 eV of this program's on average (1.0% of their mean size), and 0.04 eV at worst."], "search": "The learned potential PET-MAD relaxed 56 starts, and then 32 changes to the lowest. Some were set aside, as it bonded to a spectator (11 starts); it broke up (1 start). Another learned potential relaxed the lowest again. DFT relaxed 5 of the proposed structures.", "reaction": "SiH4(g) → SiH3* + 0.5 H2(g)", "its_energy_eV": {"covered": {"rev-vdW-DF2": -1.26, "r²SCAN+rVV10": -1.44, "optB88-vdW": -0.99, "RPBE": -0.56, "range": "0.88 eV, 83% of their mean size (0.45 eV without RPBE)", "signs": "agree"}, "clean": {"rev-vdW-DF2": -2.11, "r²SCAN+rVV10": -2.36, "optB88-vdW": -1.95, "RPBE": -1.61}}, "rise_from_the_clean_face_eV": {"rev-vdW-DF2": 0.85, "r²SCAN+rVV10": 0.92, "optB88-vdW": 0.96, "RPBE": 1.04, "range": "0.19 eV, 20% of their mean size (0.11 eV without RPBE)", "signs": "agree"}, "in_rev-vdW-DF2": {"bonded": "Si to 4 Mo; H to 2 Mo (×2)", "bonded_on_the_clean_face": "Si to 3 Mo; H to 1 Mo (×2)", "bonds_to_the_slab_Å": {"Si1–Mo(s)": [2.51, 2.54, 2.64, 2.96], "H2–Mo(s)": [1.91, 2.14], "H3–Mo(s)": [1.91, 2.16]}, "own_bonds_Å": {"Si1–H2": 1.8, "Si1–H3": 1.8, "Si1–H4": 1.49}, "bader_charge_e": -0.42, "bader_charges_e": {"Si1": 1.09, "H2": -0.46, "H3": -0.47, "H4": -0.58}, "work_function_eV": {"the_layer_alone": 5.94, "with_it": 5.84}, "wavenumbers_cm-1": "166 210 279 430 437 640 707 713 836 1316 1342 2151", "to_the_nearest_spectators_Å": ["H2–O(l) 2.78", "Si1–O(l) 3.16", "H3–O(l) 3.29"], "structure_Å": "Si1 0.00 0.00 1.71; H2 0.38 -1.71 1.30; H3 1.73 0.27 1.29; H4 0.16 -0.14 3.18; Mo(s) 1.87 -1.30 -0.18; Mo(s) 1.06 1.33 -0.14; Mo(s) -0.83 -1.50 -0.16; Mo(s) -1.65 1.11 -0.03; O(l) 3.11 -2.19 1.09; O(l) -3.09 0.27 1.11; O(l) 5.01 0.35 1.10"}, "doubts": ["Some of these results are doubtful; see the notes after them."], "notes_on_the_results": {"doubts": ["In rev-vdW-DF2 4 of 5 starts of SiH3* didn't stay as they were. The lowest of those became SiH* + 2 H*, 0.21 eV below the given state, which may be short-lived."]}, "run_times": ["a search for a fragment's layers with the learned potential PET-MAD (89 atoms): 1,288 s on 16 vCPUs (AMD EPYC).", "anneals by molecular dynamics, and relaxations with a learned potential, and not DFT (76 atoms): 125 s on one shared H100.", "relaxations with a learned potential, and not DFT, 2 runs (76 to 80 atoms): 2 s each on one shared H100.", "rev-vdW-DF2 relaxation of a slab in our DFT code, 10 runs (76 to 80 atoms): 40 to 146 s each on 16 vCPUs (AMD EPYC).", "rev-vdW-DF2 single point on a slab in our DFT code, with a search for lower electronic states, 3 runs (76 to 80 atoms): 17 to 308 s each on 16 vCPUs (AMD EPYC).", "a search for a fragment's poses with the learned potential PET-MAD (68 atoms): 80 s on 16 vCPUs (AMD EPYC).", "a search for a fragment's poses among spectators with the learned potential PET-MAD (80 atoms): 148 s on 16 vCPUs (AMD EPYC).", "r²SCAN+rVV10 single point on a slab in our DFT code, with a search for lower electronic states, 2 runs (76 to 80 atoms): 117 to 157 s each on 16 vCPUs (AMD EPYC).", "optB88-vdW single point on a slab in our DFT code, with a search for lower electronic states, 2 runs (76 to 80 atoms): 35 to 50 s each on 16 vCPUs (AMD EPYC).", "RPBE single point on a slab in our DFT code, with a search for lower electronic states, 2 runs (76 to 80 atoms): 31 to 36 s each on 16 vCPUs (AMD EPYC).", "rev-vdW-DF2 force constants of an adsorbate by finite differences in our DFT code (80 atoms): 391 s on 16 vCPUs (AMD EPYC)."]}